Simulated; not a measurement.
{"formula": "MnScInS3", "space_group": "Cmcm", "property": "magnetic ground state among collinear orders", "method": {"name": "r²SCAN", "program": "dft", "known_error": "On insulators without a U in our tests, it told rightly whether a magnet has a net moment or is an antiferromagnet in 124 of 135, missed measured ordered moments by 0.4 μB on average, and gave an order to 9 of 22 that really have none. Its competing phases and elements may have used one too. Put on one zero, their energies agreed within 0.13 meV per atom in nine of ten, but about one magnetic run in fifty ended in another state."}, "notes": ["The moments are spins alone, and a site's is that within a sphere whose radius is about 0.4 of its atom's shortest bond."], "caution": "Some of these results are doubtful; see the notes after them.", "values": {"magnetic_order": "antiferromagnetic", "kind_of_order_is_decided_in_this_method": true, "net_moment_μB_per_formula_unit": 0.0, "site_moments_μB": {"Mn": [3.96, -3.96]}, "list_of_orders": [{"order": "the ground state's order (spins opposed in all of the Mn–Mn pairs at 3.78 Å, none at 5.59 Å and half at 7.12 Å)", "energy_meV_per_magnetic_atom": -88}, {"order": "spins opposed in all of the Mn–Mn pairs at 3.78 Å, half at 5.59 Å and half at 7.12 Å", "energy_meV_per_magnetic_atom": -76}, {"order": "spins opposed in all of the Mn–Mn pairs at 3.78 Å, all at 5.59 Å and half at 7.12 Å", "energy_meV_per_magnetic_atom": -63}, {"order": "spins opposed in none of the Mn–Mn pairs at 3.78 Å, all at 5.59 Å and all at 7.12 Å", "energy_meV_per_magnetic_atom": -53}, {"order": "parallel spins", "energy_meV_per_magnetic_atom": 0}]}, "structure": {"cell": {"a": 3.764, "b": 13.744, "c": 10.255}, "sites": [["Mn", "4c", 0, 0.4275, 0.25], ["Sc", "4a", 0, 0, 0], ["In", "4c", 0, 0.7163, 0.25], ["S", "4c", 0, 0.0414, 0.25], ["S", "8f", 0, 0.373, 0.0347]], "relaxed_in": "r²SCAN", "starting_structure": "a calculated one from the Alexandria database"}, "ground_state": {"method": "r²SCAN", "program": "dft", "energy_above_hull_meV_per_atom": 93}, "notes_on_the_results": {"notes": ["By their coarse meshes of k-points, the list's energies can be several meV off.", "Spins are opposed in all of the Mn–Mn pairs at 3.76 Å. The spins form alternating (110) layers, 3.6 Å apart.", "This is the lowest state found from nine collinear starts. The list's distances and energies, per Mn, are from rougher runs with fewer k-points, on the structure relaxed from parallel spins. With the two compared states relaxed and with the full k-points, this state lies 95 meV per Mn below parallel spins. The list leaves out further states, from −48 up.", "Without a U, the gap in r²SCAN of a compound with moments on an open d shell can be several times too narrow."]}}